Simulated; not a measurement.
{"formula": "Fe2SnSb2", "space_group": "C2/c", "property": "Mössbauer parameters", "of": {"nucleus": "121Sb"}, "method": {"name": "r²SCAN", "program": "dft", "known_error": "In our tests its isomer shifts missed 16 measured ones by 0.5 mm/s on average, and its quadrupole couplings missed 83 measured ones of various elements, three of them Sb's, by 10% in the median."}, "notes": ["The parameters are for atoms at rest. Velocities are for the γ ray of 37.13 keV. The coupling is eQVzz, for the ground level's tabulated quadrupole moment Q of −543 mb (Stone, IAEA, INDC(NDS)-0833, 2021).", "The hyperfine field rests on the calculated magnetic order, leaves out its orbital and dipolar parts, and isn't given as a value. At Sb in Pd₂MnSb it was 15% too large (Phys. Rev. C 13, OSTI 7362589).", "The isomer shift is against InSb, from the density at the nucleus by a straight line that is fitted to the measured shifts of 16 sites. In our tests that line put InSb itself at +0.47 mm/s, and not at zero. How well it ranks similar crystals hasn't been tested.", "Spin–orbit coupling is left out, which can move the gradients at and beside Sn and Sb. In our tests it moved some heavy elements' by next to nothing, and Bi's in Bi₂Se₃ by over half.", "The gradients are those of the magnetic state, whose order, uneven filling of the orbitals or slight distortion can give a site a gradient or an asymmetry that the structure's symmetry forbids.", "The remaining notes are on the crystal's structure and ground state.", "r²SCAN puts the magnetic metals Cr, Fe and Co too low in energy beside many of their compounds, so one that has been made can seem unstable, most of all where that element is among its competing phases.", "r²SCAN can give a metal moments that are too large, or that the real one lacks, and can choose the wrong order."], "values": {"sites": {"Sb": {"isomer_shift_mm_per_s": -0.41, "quadrupole_coupling_mm_per_s": -9.96, "Vzz_1e21_V_per_m2": 22.7, "asymmetry": 0.22, "Vzz_axis": "at 89° to its shortest bond (to Fe)", "contact_hyperfine_field_T": null}}}, "structure": {"cell": {"a": 11.45, "b": 6.902, "c": 6.56, "beta": 125.78}, "sites": [["Fe", "8f", 0.0794, 0.2431, 0.4798], ["Sn", "4e", 0, 0.5947, 0.25], ["Sb", "8f", 0.1742, 0.0828, 0.236]], "relaxed_in": "r²SCAN", "starting_structure": "a calculated one from the Alexandria database"}, "ground_state": {"method": "r²SCAN", "program": "dft", "energy_above_hull_meV_per_atom": 175, "magnetic_order": "antiferromagnetic"}, "notes_on_the_results": {"notes": ["At Sb the calculation gives a contact hyperfine field of size 10.6 T.", "By Löwdin's projections, Sb's valence shell holds 1.74 s and 3.50 p electrons, of which the p orbital along the axis of Vzz holds 1.04 electrons, and the two across it 1.23 each on average. These counts move charge from anions to cations, so they compare only between sites with like neighbours, and to about 0.03 electron. In our tests an imbalance of under 0.2 electron followed the gradient poorly. In a few test crystals an s electron was worth about −19 mm/s of shift, and a p electron +1."]}, "run_times": {"this_property": ["r²SCAN single point with electric field gradients, 2 runs (10 atoms, spin-polarised): 3.2 min (945 k-points) and 9.7 min (1,872 k-points) on 16 vCPUs.", "r²SCAN single point (10 atoms, 432 k-points, spin-polarised): 2.0 min on 16 vCPUs (Intel Xeon).", "Together these used 4.0 vCPU-hours."]}}